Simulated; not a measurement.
{"formula": "V12MoSi3", "space_group": "Pmmm", "property": "orbital make-up of the electronic states", "method": {"name": "r²SCAN, with Löwdin's projections of the states", "program": "our DFT code", "known_error": "In our tests on 61 crystals, our DFT code and VASP agreed within 0.05 eV on a centre and 1 point on a share nine times in ten, but another choice of orbitals often changes a share by 10 to 60% of itself, and typically moves a centre by 0.1 eV, or by 0.3 for an early metal's d and 0.7 for a metal's p."}, "notes": ["Our DFT code projects the states on free atoms' orbitals, made orthogonal by Löwdin's method, and our own script averages over energy, so counts and shares are approximate.", "A shell's centre is the mean energy of the middle 80% of its filled states, over all its element's atoms, and its marks are the means around their 10% and 90% points. Its count includes its share of the bonds, so a formally empty shell has one too.", "Energies are from the Fermi level, and states are counted down to −17 eV. A shell may have gaps between its marks, so its centre is a mean and needn't be a level. Weight in a distant band can pull a mark far out, and the centre too.", "Densities of states are of both spins, and are converged to about 5%, except beside narrow peaks and in dips. Those at the Fermi level are averaged over about 0.1 eV, so beside a steep edge they take in its tail.", "The rest of the states lies in shells that aren't named, such as most elements' outer s, or in no orbital, as between the atoms. Most metals' empty p shells aren't projected on, so their neighbours' counts and shares take in part of that weight."], "values": {"filled_shells": {"V 3d": {"electrons_per_atom": 4.0, "centre_eV": -1.6, "lower_mark_eV": -3.7, "upper_mark_eV": -0.3}, "Mo 4d": {"electrons_per_atom": 5.5, "centre_eV": -2.41, "lower_mark_eV": -3.8, "upper_mark_eV": -0.8}, "Si 3p": {"electrons_per_atom": 3.2, "centre_eV": -3.61, "lower_mark_eV": -5.2, "upper_mark_eV": -1.6}}, "states_at_the_fermi_level_per_eV_per_atom": 0.89, "mean_states_per_eV_per_atom_in_ranges_from_the_fermi_level": {"−1.5 to 0 eV": 1.23, "−0.3 to 0 eV": 1.19, "0 to 0.3 eV": 0.72, "0 to 1.5 eV": 0.71}, "shares_at_the_fermi_level_percent": {"V 3d": 86, "Si 3p": 2, "Mo 4d": 2, "the rest": 10}, "states_at_the_fermi_level_per_eV_per_atom_of_its_element": {"V 3d": 1.02, "Mo 4d": 0.22, "Si 3p": 0.11}}, "structure": {"cell": {"a": 4.68, "b": 4.741, "c": 9.423}, "sites": [["V", "2i", 0.2491, 0, 0], ["V", "2j", 0.2561, 0, 0.5], ["V", "2r", 0, 0.5, 0.1272], ["V", "2r", 0, 0.5, 0.3735], ["V", "4v", 0.5, 0.2513, 0.2549], ["Mo", "1f", 0.5, 0.5, 0], ["Si", "1h", 0.5, 0.5, 0.5], ["Si", "2q", 0, 0, 0.2524]], "relaxed_in": "r²SCAN", "starting_structure": "a calculated one, made by putting other elements into a structure from the Materials Project or the Crystallography Open Database and relaxing it with the learned potential PET-OMat"}, "ground_state": {"method": "r²SCAN", "program": "our DFT code", "energy_above_hull_meV_per_atom": 25, "magnetic_order": "none"}, "notes_on_the_results": {"notes": ["Within 1.5 eV of the Fermi level the density of states, per eV and atom and averaged over about 0.1 eV, is highest (1.35) at −0.80 eV. It stays above half of that from −2.18 to +0.13 eV, which reaches beyond those 1.5 eV. Within 1.5 eV of the Fermi level it is lowest (0.64) at +0.70 eV."]}, "run_times": {"this_property": ["Our DFT code, r²SCAN single point with density of states (16 atoms, 256 k-points, 1,372-point k-mesh for the density of states): 43 s on 16 vCPUs (AMD EPYC)."]}}